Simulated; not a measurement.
{"formula": "VRu4Ge3", "space_group": "I4/mmm", "property": "magnetic moments under pressure", "method": {"name": "r²SCAN, from cells of slightly less and more volume with the shape and atoms relaxed, at 0 K", "program": "dft", "known_error": "In our tests of r²SCAN on three strongly magnetic metals, the net moment's fall with pressure was within 12% of the measured one in two of them, but three times too small in YFe₂, and in 29 crystals whose d ln m/d ln V was 1 or more, another meta-GGA found no magnetic order in half, and typically differed by a factor of two in the rest."}, "notes": ["The remaining notes are on the crystal's structure and ground state.", "r²SCAN can give a metal moments that are too large, or that the real one lacks, and can choose the wrong order."], "caution": "Some of these results are doubtful; see the notes after them.", "values": {"log_moment_slope_with_log_volume": 1.72, "hydrostatic_bulk_modulus_GPa": 242}, "structure": {"cell": {"a": 4.239, "c": 12.044}, "sites": [["V", "2a", 0, 0, 0], ["Ru", "8g", 0, 0.5, 0.1258], ["Ge", "2b", 0, 0, 0.5], ["Ge", "4e", 0, 0, 0.2464]], "relaxed_in": "r²SCAN", "starting_structure": "a calculated one from the Alexandria database"}, "ground_state": {"method": "r²SCAN", "program": "dft", "energy_above_hull_meV_per_atom": 57, "magnetic_order": "antiferromagnetic"}, "notes_on_the_results": {"notes": ["With 2% less and more volume (steps of 0.02 in ln V), and the shape and atoms relaxed, in the same magnetic order, the pressure changes by +5.07 and −4.61 GPa, which is a bulk modulus of 242 GPa. Each 1% of volume changes a by 0.34% and c by 0.33%.", "The integral of the spin density's size, which is 0.17 μB per atom, changes by −3.05% when squeezed and by +3.84% when stretched, so d ln m/d ln V is 1.72.", "Its elastic constants didn't settle whether the structure is mechanically stable, and these results are for it with its symmetry kept.", "The remaining notes are on the crystal's structure and ground state.", "A non-collinear magnetic order, of which none was calculated, is likely to be lower."]}, "run_times": {"this_property": ["r²SCAN relaxation in a fixed cell, 5 runs (16 atoms, 392 k-points, spin-polarised): from 37 s to 66 s (both of those: 3 steps) on 16 vCPUs (Intel Xeon), summing to 3.8 min."]}}